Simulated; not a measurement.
{"step": "MoCp2Cl2* → MoCpCl2* + (Cp)*", "abbreviations": {"Cp": "cyclopentadienyl, C5H5"}, "face": "Mo(110)", "about": "Part of a network of reactions for the thermal atomic layer deposition of Mo on itself. The slab was cut from the crystal at rev-vdW-DF2's lattice (a = 3.149 Å), and is 6.7 Å thick, with its lowest 50% of atoms held. In rev-vdW-DF2's tests of this slab with Cl, CO and an adatom, a finer k-mesh than the energies' moved an energy of adsorption by up to 0.03 eV (1.5%), a wider cell (where the site was the same) by 0.02 eV (0.8%), and more held layers by 0.02 eV (0.9%), where the percentages are of those energies' mean size. ", "method": "Plane-wave PAW DFT in our DFT code. rev-vdW-DF2 made the structures and vibrations, from starts that learned potentials proposed, and r²SCAN+rVV10, optB88-vdW and RPBE are single points on those structures. optB88-vdW is close kin to rev-vdW-DF2, so their agreement shows little, and RPBE has no dispersion, so it binds large fragments too weakly. A star marks what is adsorbed. Each fragment is alone in its cell on a clean face, where a film that grows is crowded and rough. Energies are electronic, with no zero-point energy unless they say so. The slab is Mo100, with its lowest 50 atoms held, in a cell of 1.75 nm² by 27.5 Å, with a dipole correction. Its k-mesh is 2×2 shifted for structures and 3×3 for energies, which are extrapolated from a Gaussian smearing of 0.2 eV. Each energy had a search for lower electronic states. rev-vdW-DF2's also tested for a magnet, and the other methods have spin only where it found one. Wavenumbers are with the slab held still, so by the reduced mass the stretch of a bond to one of its atoms is too low, by up to about half where that atom is much the lighter. Reactants and products are each at their lowest found, and apart, from runs that aren't among those timed here. For a metal complex that any cycle doses, a whole silane, H2, O2, O3 and N2O, that is only among the forms in which it lands from the gas. Free molecules and solids were relaxed in rev-vdW-DF2 too, in cells and meshes of their own, and each method has one cutoff for them and the slab. Atoms count as bonded within 1.22 times the sum of their covalent radii plus 0.1 Å, and hollows of different stacking aren't told apart.", "search": "The learned potential PET-MAD began 64 scans, and refined the lowest. Another learned potential climbed from 32 copies of the lowest tops. A second search began from a low pose of MoCp2Cl2* that DFT had relaxed. DFT tried 4 of the lowest paths, and a lower one may exist. Moves between sites and conformers are taken to be faster than the step. One calculator jumped between all these structures, which is the likely cause of any warning on its trajectory's energy.", "known_errors": ["Against 15 barriers of small molecules on Ru, Rh, Ir and NiAl, derived from measurements (three are those of functionals that match molecular beams, one of them RPBE), the mean absolute error was 0.41 eV (46% of the mean size) in rev-vdW-DF2, 0.50 (55%) in r²SCAN+rVV10, 0.35 (39%) in optB88-vdW and 0.16 (18%) in RPBE. On average rev-vdW-DF2 put the 7 from the gas 0.56 eV (77%) too low, the 5 splittings on the surface 0.29 eV (31%) too low and the 3 recombinations 0.28 eV (22%) too high. In rev-vdW-DF2, 29 differences between them of over 0.2 eV (0.87 on average) were 58% off, and 86% had the right sign. So rev-vdW-DF2 missed our pass mark (0.2 eV and 25%, with differences under 50% off and 85% right in sign). RPBE met it. Trends between faces are barely tested. No measured case had a halogen, a precursor or a large ligand, or was on Mo or a silicide.", "In all 26 whole reactions that were checked against tabulated enthalpies (of metal halides, carbonyls and RuO₄), all four methods put the way from the gaseous precursor to the film too far uphill, by a mean 1.6 to 1.9 eV a molecule (47% to 57% of the mean size). Their spread doesn't show this error, and how it's shared among the steps is unknown.", "A random 162 steps were searched again on PET-MAD alone, about three times as hard and from another seed. In rev-vdW-DF2 its top was over 0.1 eV lower (about 14% of a typical barrier) in 24, and that much higher in 11. Only 10 of the lower ones were converged saddles that lead to the products, and those were at most 0.5 eV lower.", "As a test of the program alone, VASP made r²SCAN+rVV10 single points on the same structures for 1099 steps of smaller fragments without spin. Its barriers differed from our DFT code's by a mean 0.004 eV (0.6% of their mean size), and by at most 0.03."], "outcome": "On the lowest proposed path DFT couldn't converge this step's saddle, so the barrier is only an estimate, which may be too high or too low. The top is no stationary point: DFT relaxed it with its reacting coordinates held where PET-MAD's path was highest, and with springs on any other bond within the adsorbate that was about to part. ", "reaction_energy_eV": {"rev-vdW-DF2": -2.91, "r²SCAN+rVV10": -3.16, "optB88-vdW": -2.91, "RPBE": -2.74, "range": "0.42 eV, 14% of their mean size (0.25 eV without RPBE)", "signs": "agree"}, "in_rev-vdW-DF2": {"apart": {"MoCp2Cl2*": "Mo to 1 Mo; C to 2 Mo (×2); C to 1 Mo (×3); H to 1 Mo; Cl to 2 Mo; Cl to 1 Mo", "MoCpCl2*": "Mo to 4 Mo; Cl to 3 Mo (×2)", "(Cp)*": "C to 2 Mo (×4); C to 1 Mo"}, "at_the_top": {"bonds_to_the_slab_Å": {"Mo1–Mo(s)": [3.14], "C12–Mo(s)": [2.33, 2.36], "C14–Mo(s)": [2.2], "C16–Mo(s)": [2.49], "C18–Mo(s)": [2.21], "C20–Mo(s)": [2.26, 2.5], "Cl22–Mo(s)": [2.48, 2.78], "Cl23–Mo(s)": [2.46]}, "own_bonds_Å": {"Mo1–C2": 2.26, "Mo1–C4": 2.35, "C2–C4": 1.43, "Mo1–C6": 2.34, "C4–C6": 1.41, "Mo1–C8": 2.21, "C6–C8": 1.44, "Mo1–C10": 2.18, "C2–C10": 1.44, "C8–C10": 1.45, "Mo1–C12": 2.27, "Mo1–H13": 1.78, "C12–H13": 1.25, "Mo1–C14": 2.39, "C12–C14": 1.5, "Mo1–H15": 2.12, "C14–C16": 1.45, "C16–C18": 1.46, "C12–C20": 1.55, "C18–C20": 1.47, "Mo1–Cl22": 2.55, "Mo1–Cl23": 2.54}, "bader_charge_e": -1.6, "bader_charges_e": {"Mo1": 1.2, "C2": -0.13, "C4": -0.09, "C6": -0.11, "C8": -0.15, "C10": -0.15, "C12": -0.46, "C14": -0.33, "C16": -0.17, "C18": -0.2, "C20": -0.29, "Cl22": -0.63, "Cl23": -0.61}, "work_function_eV": {"clean": 4.84, "with_it": 3.83}, "d_band_centre_of_the_bonded_atoms_when_clean_eV": -0.2, "largest_move_of_a_slab_atom_Å": 0.2}}, "notes": ["MoCp2Cl2* is taken as it lands from the gas, with no full bond from its Mo to the slab. A form with one may be much lower, and may be the one in which it lands on another face.", "Whatever has over nine atoms other than H is in a wider cell than the rest. Each energy is taken against its own cell's clean slab.", "Past the top further bonds part, to give Mo(Cp)* + (Cp)* + 2 Cl*, so the path doesn't end at the equation's products, and any backward rate follows only from detailed balance."], "doubts": ["Some of these results are doubtful; see the notes after them."], "notes_on_the_results": {"doubts": ["On PET-MAD the molecule broke as it landed in 28 of 64 tries, so it probably also has a faster way to split than this one."]}, "run_times": ["a search for a fragment's poses with the learned potential PET-MAD (123 atoms): 696 s on 16 vCPUs (AMD EPYC).", "a search for a step's saddles with the learned potential PET-MAD, 2 runs (123 atoms): 5,249 to 6,213 s each on 16 vCPUs (AMD EPYC).", "rev-vdW-DF2 search for a saddle and its ends in our DFT code, with the learned potential PET-MAD choosing the steps, 2 runs (123 atoms): 6,242 to 15,674 s each on 16 vCPUs (Intel Xeon).", "rev-vdW-DF2 relaxation of a slab in our DFT code (100 atoms): 112 s on 16 vCPUs (AMD EPYC).", "rev-vdW-DF2 single point on a slab in our DFT code, with a search for lower electronic states, 2 runs (100 atoms): 46 to 698 s each on 16 vCPUs (AMD EPYC).", "r²SCAN+rVV10 single point on a slab in our DFT code, with a search for lower electronic states, 2 runs (100 to 123 atoms): 342 to 518 s each on 16 vCPUs (AMD EPYC).", "optB88-vdW single point on a slab in our DFT code, with a search for lower electronic states, 2 runs (100 to 123 atoms): 82 to 124 s each on 16 vCPUs (AMD EPYC).", "RPBE single point on a slab in our DFT code, with a search for lower electronic states, 2 runs (100 to 123 atoms): 78 to 231 s each on 16 vCPUs (AMD EPYC, Intel Xeon).", "searches for saddles and their ends with a learned potential, and not DFT (123 atoms): 32 s on one shared H100.", "rev-vdW-DF2 relaxation of a held top in our DFT code, with the learned potential PET-MAD choosing the steps (123 atoms): 244 s on 16 vCPUs (AMD EPYC).", "a run of our DFT code that needed more memory (123 atoms): 276 s on 16 vCPUs (AMD EPYC).", "rev-vdW-DF2 single point on a slab in our DFT code, with a search for lower electronic states (123 atoms): 286 s on 32 vCPUs (AMD EPYC).", "rev-vdW-DF2 force constants of an adsorbate by finite differences in our DFT code, 4 runs (123 atoms): 1,664 to 6,936 s each on 16 vCPUs (AMD EPYC, Intel Xeon)."]}